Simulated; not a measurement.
{"formula": "MnF2·2H2O", "space_group": "C2/m", "property": "electric field gradients and quadrupole couplings", "method": {"name": "r²SCAN+U+rVV10 (U = 1.7 eV on Mn)", "program": "dft", "known_error": "In our tests on 74 crystals, none a known magnet or with a U, 83 quadrupole couplings lay typically 10% from the measured ones, but small ones can be far off, and in four salts with nearly degenerate d orbitals Fe's Mössbauer splittings were mostly 1.6 to 3 times too large."}, "notes": ["The gradients are for atoms at rest. Vzz is the tensor's principal value of largest size. A coupling is the size of eQVzz/h, for the isotope's tabulated quadrupole moment Q (Stone, IAEA, INDC(NDS)-0833, 2021).", "The gradients are those of the magnetic state, whose order, uneven filling of the orbitals or slight distortion can give a site a gradient or an asymmetry that the structure's symmetry forbids. Where it makes a site's atoms differ, the largest is given. An NQR line leaves out the hyperfine field of that order, which would split it.", "Our tests had no ²H. Where water or a CH₃, NH₃ or NH₄ group turns, a measured coupling is an average, and can be far smaller.", "The remaining notes are on the crystal's structure and ground state.", "In our tests on oxides of divalent Mn or Ni, the gap in r²SCAN with a U was mostly too narrow, by up to 1.8 eV.", "r²SCAN+U+rVV10 can choose the wrong magnetic order, or give one to a crystal that really has none."], "caution": "Some of these results are doubtful; see the notes after them.", "values": {"sites": {"Mn": {"Vzz_1e21_V_per_m2": 3.15, "asymmetry": 0.76, "Vzz_axis": "along a", "isotope": "55Mn", "quadrupole_coupling_size_MHz": 25.1, "highest_NQR_line_MHz": 6.92}, "O": {"Vzz_1e21_V_per_m2": -14.7, "asymmetry": 0.64, "isotope": "17O", "quadrupole_coupling_size_MHz": 9.09, "highest_NQR_line_MHz": 2.55}, "H": {"Vzz_1e21_V_per_m2": 3.49, "asymmetry": 0.14, "isotope": "2H", "quadrupole_coupling_size_MHz": 0.241, "highest_NQR_line_MHz": 0.189}, "F": {"Vzz_1e21_V_per_m2": -2.52, "asymmetry": 0.88}}}, "structure": {"cell": {"a": 6.377, "b": 7.859, "c": 3.241, "beta": 102.2}, "sites": [["Mn", "2a", 0, 0, 0], ["O", "4g", 0, 0.271, 0], ["H", "8j", 0.1021, 0.3449, 0.1853], ["F", "4i", 0.2255, 0, 0.5841]], "relaxed_in": "r²SCAN+U+rVV10 (U = 1.7 eV on Mn)", "starting_structure": "a calculated one, made by putting other elements into a structure from the Materials Project or the Crystallography Open Database and relaxing it with the learned potential PET-OMat"}, "ground_state": {"method": "r²SCAN+U+rVV10", "program": "dft", "energy_above_hull_meV_per_atom": 6, "magnetic_order": "antiferromagnetic"}, "notes_on_the_results": {"notes": ["By Löwdin's projections, Mn's d orbitals hold 5.19 electrons, and dxy + dx²−y² − (dxz + dyz)/2 − dz² is +0.02, with z along the axis of Vzz. These counts move charge from anions to cations, so they compare only between sites with like neighbours, and to about 0.03 electron. A positive imbalance makes Vzz more positive, but uneven p orbitals, which aren't counted, often outweigh it.", "Where the asymmetry is near 1, Vzz's sign and axis say little."]}, "run_times": {"this_property": ["r²SCAN+U+rVV10 single point with electric field gradients (18 atoms, 240 k-points, spin-polarised): 24 s on 16 vCPUs (Intel Xeon).", "r²SCAN+U+rVV10 single point (18 atoms, 240 k-points, spin-polarised): 18 s on 16 vCPUs (AMD EPYC).", "Together these used 11 vCPU-minutes."]}}